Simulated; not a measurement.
{"formula": "CdSc2Se4", "space_group": "Fd-3m", "property": "point defect", "of": {"defect": "Cd on Se's site"}, "method": {"name": "HSE06 supercell at one k-point, with the atoms held where r²SCAN+rVV10 left them after a search in PBEsol, and corrected for its size", "program": "VASP 6.6.1, with our DFT code for the band gap and the permittivities, and pydefect 0.10.1 for the correction"}, "notes": ["Charges from +2 to −4 were calculated, in a supercell of 56 atoms whose images lie 11.2 Å apart. There, at one mean-value k-point, away from Γ, VASP relaxed 14 defect structures with PBEsol, and then, with r²SCAN+rVV10, the best at each charge that the defect held. A relaxation stops, often at its first step in the second functional, once it is predicted to gain under 4 meV more in the first or 8 meV in the second, and that gain is counted. One that runs out of steps may have up to 50 meV left. The size correction (after Kumagai and Oba) uses a static permittivity of 15.5.", "Only the nearest neighbours are listed, so longer bonds may be left out.", "A shallow level's depth isn't the hybrid's own, since the model takes its mass and permittivity from the study in r²SCAN."], "caution": "Some of these results are doubtful; see the notes after them.", "structure": {"origin_choice": 2, "cell": {"a": 11.229}, "sites": [["Cd", "8a", 0.125, 0.125, 0.125], ["Sc", "16d", 0.5, 0.5, 0.5], ["Se", "32e", 0.2596, 0.2596, 0.2596]], "relaxed_in": "r²SCAN+rVV10", "starting_structure": "a calculated one from the Materials Project"}, "values": {"host_band_gap_eV": 1.36, "stable_charges": null, "transition_levels": [{"charges": "+2/+1", "above_valence_band_eV": 1.3, "below_conduction_band_eV": 0.06, "kind": "shallow donor"}, {"charges": "+1/0", "above_valence_band_eV": 1.34, "below_conduction_band_eV": 0.01, "kind": "shallow donor"}]}, "ground_state": {"method": "r²SCAN+rVV10", "program": "our DFT code", "energy_above_hull_meV_per_atom": 0, "magnetic_order": "none"}, "notes_on_the_results": {"notes": ["VASP then ran HSE06 on two of the defect's structures and on the perfect cell, with the atoms held. Those are the states that were stable in r²SCAN or might become so, and the hybrid hasn't tested any other charge. The valence-band top is the perfect cell's highest level, moved by r²SCAN's step from its k-point to the true top, and the gap of 1.4 eV is HSE06's by our DFT code.", "The study in r²SCAN has these doubts. A separate search, for the crystal's doping limits, found this defect lower, with a formation energy at the valence-band top of −0.53 eV at a charge of +4. So which charges are stable isn't settled, nor is any level or energy that this undercuts. The hybrid ran only on its structures, so a level beside a charge of +4 isn't settled here either.", "As the Fermi level rises through the gap, the defect's charge seems to go from +2 to +1, then 0. (+2/+1) is shallow: no deeper state of its electron was found, and a hydrogen-like model with a calculated band mass of 0.25 free-electron masses binds it by roughly 0.056 eV. (+1/0) is shallow: no deeper state of its electron was found, and a hydrogen-like model with a calculated band mass of 0.25 free-electron masses binds it by roughly 0.014 eV. No negative state was found to be stable in the gap.", "Counting from the valence-band top, the study from r²SCAN+rVV10's energies, in the same gap, has (+2/+1) shallow, about 0.056 eV from the conduction-band bottom by a hydrogen-like model; (+1/0) shallow, about 0.014 eV from the conduction-band bottom by a hydrogen-like model.", "At a charge of +2, it has 1 Cd at 2.90 Å and 3 Sc at 3.23 to 3.30 Å, where Se had 1 Cd at 2.62 Å and 3 Sc at 2.70 Å, and lies 0.3 Å off the site.", "In HSE06 some of the charge is in a band at a charge of +1, so that state is left out.", "These further numbers aren't settled. A state at a charge of +1 isn't counted, since some of the charge is in a band. If it is counted, then by HSE06's own states, at +2 and +1, (+2/+1) lies 0.19 eV inside the conduction band. The energy of so spread an electron depends on the cell. At its one k-point, the perfect crystal's lowest empty level lies 0.60 eV above the conduction-band bottom, and the electron gains up to 0.09 eV by exchange with itself.", "The remaining notes are on the crystal's structure and ground state.", "At its size, the gap in r²SCAN+rVV10 is typically 20 to 40% too narrow, by our tests, and can be under half the real one."], "on_the_method": {"known_error": "This sort of defect wasn't checked systematically, but donors' levels deeper than 0.1 eV were 0.3 eV from measured ones on average, and anion vacancies' 0.5 eV."}}, "run_times": {"this_property": ["Our DFT code, r²SCAN single point, 2 runs (14 atoms): 6 s (3×3×3 k-mesh) and 10 s (5×5×5 k-mesh) on 4 vCPUs (AMD EPYC).", "Our DFT code, r²SCAN single point with band energies, 2 runs (14 atoms, 4×4×4 k-mesh): 10 s (bands at 2 k-points) and 20 s (bands at 32 k-points) on 4 vCPUs (AMD EPYC).", "Our DFT code, HSE06 single point (14 atoms, 4×4×4 k-mesh): 33 s on 16 vCPUs (AMD EPYC 9R45).", "Our DFT code, r²SCAN single point with band energies (14 atoms, 4×4×4 k-mesh, bands at 4 k-points): 5 s on 4 vCPUs (AMD EPYC 9R45).", "Our DFT code, r²SCAN DFPT Γ-point phonons, permittivity and Born charges with their ground state (14 atoms, 4×4×4 k-mesh, 6×6×6 k-mesh for the density and further k-points of its own for the field's response): 2.4 min on 4 vCPUs (Intel Xeon 6975P-C).", "pydefect, finite-size charge corrections, 14 runs: 2 to 3 s each on 4 vCPUs, summing to 29 s.", "Its runs, timed or not, include those on the perfect crystal, and the semilocal search for the defect's structures."]}}